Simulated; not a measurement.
{"formula": "KErS2", "space_group": "R-3m", "property": "lattice thermal conductivity", "of": {"temperature_K": 300}, "method": {"name": "the phonons' Boltzmann equation with three-phonon, four-phonon and isotope scattering, and wave-like tunnelling between branches, on forces from r²SCAN+rVV10", "program": "Our DFT code, phono3py 4.13 and FourPhonon 1.3, with our own scripts for the force constants", "known_error": "In our test of r²SCAN near 300 K on 44 crystals that are bonded in three dimensions, it lay typically 13% above single crystals' measured values and 50% above polycrystals', and one in ten was off by a factor of 2."}, "notes": ["The conductivity is a mean over directions, for the perfect lattice as it is at 0 K, whether or not that survives to this temperature.", "The force constants were fitted to the forces in 108 randomly displaced supercells, with Born charges found by perturbation theory in our DFT code with r²SCAN.", "The strongest bonds set the cubic forces' share, which says little of a loosely held atom.", "The carriers' medians are weighted by the heat that each mode carries, and that of the free path needn't be the product of the other two. These medians follow whichever modes still carry the heat, so more scattering can raise them.", "Branches are counted from the lowest at each wavevector.", "The phonons' mesh has 3,969 wavevectors, and a listed mode's share of the heat is that of all its equivalent wavevectors together. The modes nearest Γ also stand for the longer waves that the mesh misses, so their shares, and those of the lowest frequencies, depend on the mesh.", "Tunnelling between branches is in the conductivity, and is left out of the shares of the heat and of the medians.", "The grains' walls are taken to scatter every phonon. The values by axis within one grain include tunnelling.", "The 4f levels of Er, which scatter phonons and hold heat in a real crystal, are left out.", "Wavevectors q are in the reciprocal axes of the conventional cell.", "Our tests of these vibrations against measurement had no crystal with a partly filled 4f shell in the core.", "The remaining notes are on the crystal's structure and ground state.", "Er is calculated as trivalent, with its 4f electrons held in the core, so their moment and levels are left out. Its PAW file is pslibrary's, regenerated with an added f projector that was set by agreement with VASP.", "The gap in r²SCAN+rVV10 is usually too narrow, but the 4f levels that are left out, above all Pr's and Tb's, can really lie inside a wide gap, and make the real one narrower still."], "values": {"conductivity_W_per_m_K": 5.5, "conductivity_by_axis_W_per_m_K": {"a": 6.5, "b": 6.5, "c": 3.3}, "isotopically_pure_conductivity_W_per_m_K": 5.5, "conductivity_in_100_nm_grains_W_per_m_K": 3.7, "conductivity_by_axis_within_one_100_nm_grain_W_per_m_K": {"a": 4.7, "b": 4.7, "c": 1.7}, "frequency_below_which_heat_is_carried_in_100_nm_grains_cm-1": {"50%": 76, "90%": 139}, "percent_of_heat_by_the_lowest_three_branches_in_100_nm_grains": 80, "lattice_thermal_diffusivity_mm2_per_s": 3.5, "isochoric_heat_capacity_MJ_per_m3_K": 1.56, "heat_carriers": {"median_free_path_nm": 28, "median_speed_km_per_s": 2.3, "median_lifetime_ps": 12, "percent_of_heat_capacity_that_carries_half_the_heat": 2.7}, "frequency_below_which_heat_is_carried_cm-1": {"50%": 64, "90%": 126}, "percent_of_heat_by_frequency_cm-1": {"0 to 20": 11, "20 to 40": 19, "40 to 60": 17, "60 to 80": 19, "80 to 100": 16, "100 to 120": 6, "120 to 140": 5, "140 to 160": 2, "160 to 180": 0, "over 180": 5}, "percent_of_heat_by_branch": {"1": 25, "2": 30, "3": 32, "4": 4, "5": 3, "6": 2, "7 to 12": 5}, "modes_that_carry_the_most_heat": [{"branch": 3, "at": "q = (1/21, 0, 0)", "equivalent_wavevectors": 6, "frequency_cm-1": 23, "speed_km_per_s": 4.9, "lifetime_ps": 66, "percent_of_heat": 3.2}, {"branch": 2, "at": "q = (1/21, 0, 1/3)", "equivalent_wavevectors": 6, "frequency_cm-1": 19, "speed_km_per_s": 2.8, "lifetime_ps": 190, "percent_of_heat": 2.9}, {"branch": 3, "at": "q = (0, 0, 1/3)", "equivalent_wavevectors": 2, "frequency_cm-1": 22, "speed_km_per_s": 4.2, "lifetime_ps": 170, "percent_of_heat": 2.5}, {"branch": 1, "at": "q = (0, 1/21, 1/3)", "equivalent_wavevectors": 6, "frequency_cm-1": 19, "speed_km_per_s": 2.8, "lifetime_ps": 170, "percent_of_heat": 2.5}, {"branch": 1, "at": "q = (1/21, 0, 1/3)", "equivalent_wavevectors": 6, "frequency_cm-1": 16, "speed_km_per_s": 2.3, "lifetime_ps": 160, "percent_of_heat": 1.7}, {"branch": 2, "at": "q = (1/21, 0, 0)", "equivalent_wavevectors": 6, "frequency_cm-1": 14, "speed_km_per_s": 3.0, "lifetime_ps": 85, "percent_of_heat": 1.5}, {"branch": 3, "at": "q = (0, 1/21, 1/3)", "equivalent_wavevectors": 6, "frequency_cm-1": 29, "speed_km_per_s": 4.1, "lifetime_ps": 36, "percent_of_heat": 1.1}, {"branch": 3, "at": "q = (1/21, 1/21, 0)", "equivalent_wavevectors": 6, "frequency_cm-1": 38, "speed_km_per_s": 4.7, "lifetime_ps": 31, "percent_of_heat": 1.1}], "heat_capacity_weighted_anharmonic_linewidth_percent_of_frequency": 1.4, "cubic_forces_at_classical_thermal_displacements_percent_of_harmonic": 20, "four_phonon_percent_of_heat_carrying_phonons_scattering": 7, "tunnelling_percent_of_conductivity": 1}, "structure": {"cell": {"a": 3.978, "c": 21.777}, "sites": [["K", "3a", 0, 0, 0], ["Er", "3b", 0, 0, 0.5], ["S", "6c", 0, 0, 0.2341]], "relaxed_in": "r²SCAN+rVV10", "starting_structure": "a measured one from the Crystallography Open Database"}, "ground_state": {"method": "r²SCAN+rVV10", "program": "our DFT code", "energy_above_hull_meV_per_atom": 0, "magnetic_order_without_4f_moments": "none"}, "notes_on_the_results": {"notes": ["The conductivity would be 8% higher without four-phonon scattering, and 2% lower in the relaxation-time approximation.", "Our own correction for the longest sound waves, which phono3py's mesh samples poorly, gives 7% of the conductivity.", "By the fitted force constants, the lowest optical mode at Γ is 105 cm⁻¹, moving the atoms mostly perpendicular to c, with 77% of its kinetic energy on K and 23% on Er; and the lowest mode of the waves that double the cell, at q = (0, 0, 3/2), is 42 cm⁻¹, moving the atoms mostly perpendicular to c, with 81% of its kinetic energy on Er and 19% on S. A mode can be low because its atoms are heavy, so these shares needn't show which atom is held most loosely.", "A separate calculation of its harmonic spectrum, by frozen waves, found no imaginary mode at its own wavevectors."]}, "run_times": {"this_property": ["Drawing of randomly displaced supercells: 1 s on 4 vCPUs (Intel Xeon).", "Our DFT code, r²SCAN+rVV10 single point, 48 runs: from 8 s (28 atoms, 12 k-points) to 18 s (32 atoms, 24 k-points) on 16 vCPUs, summing to 8.7 min.", "Our DFT code, r²SCAN+rVV10 single point, 64 runs: from 10 s (16 atoms, 2×2×2 k-mesh) to 25 s (28 atoms, 8 k-points) on 4 vCPUs (AMD EPYC), summing to 19 min.", "Our DFT code, r²SCAN DFPT permittivity and Born charges with their ground state (4 atoms, 108 k-points, 256-point k-mesh for the field's response in a reduced basis, 400-point k-mesh for the sum of the electric susceptibility): 85 s on 4 vCPUs (AMD EPYC).", "phono3py and FourPhonon, phonon Boltzmann transport with three-phonon scattering and randomly sampled four-phonon processes, after a fit of force constants to given forces (4 atoms, 3,969 three-phonon q-points): 4.0 min on 16 vCPUs (AMD EPYC).", "Together these used 4.7 vCPU-hours."]}}